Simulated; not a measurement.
{"formula": "Mg2TaPt9", "space_group": "P4/mmm", "property": "orbital make-up of the electronic states", "method": {"name": "r²SCAN, with Löwdin's projections of the states", "program": "our DFT code", "known_error": "In our tests on 61 crystals, our DFT code and VASP agreed within 0.05 eV on a centre and 1 point on a share nine times in ten, but another choice of orbitals often changes a share by 10 to 60% of itself, and typically moves a centre by 0.1 eV, or by 0.3 for an early metal's d and 0.7 for a metal's p."}, "notes": ["Our DFT code projects the states on free atoms' orbitals, made orthogonal by Löwdin's method, and our own script averages over energy, so counts and shares are approximate.", "A shell's centre is the mean energy of the middle 80% of its filled states, over all its element's atoms, and its marks are the means around their 10% and 90% points. Its count includes its share of the bonds, so a formally empty shell has one too.", "Energies are from the Fermi level, and states are counted down to −12 eV, or −17 for Ta 5d. A shell may have gaps between its marks, so its centre is a mean and needn't be a level. Weight in a distant band can pull a mark far out, and the centre too.", "Densities of states are of both spins, and are converged to about 5%, except beside narrow peaks and in dips. Those at the Fermi level are averaged over about 0.1 eV, so beside a steep edge they take in its tail.", "The rest of the states lies in shells that aren't named, such as most elements' outer s, or in no orbital, as between the atoms. Most metals' empty p shells aren't projected on, so their neighbours' counts and shares take in part of that weight.", "These states are calculated without spin–orbit coupling, which would split Pt 5d and Ta 5d."], "values": {"filled_shells": {"Ta 5d": {"electrons_per_atom": 3.8, "centre_eV": -4.04, "lower_mark_eV": -6.8, "upper_mark_eV": -0.9}, "Pt 5d": {"electrons_per_atom": 9.0, "centre_eV": -3.51, "lower_mark_eV": -6.0, "upper_mark_eV": -1.1}}, "states_at_the_fermi_level_per_eV_per_atom": 0.73, "mean_states_per_eV_per_atom_in_ranges_from_the_fermi_level": {"−1.5 to 0 eV": 0.79, "−0.3 to 0 eV": 0.72, "0 to 0.3 eV": 0.56, "0 to 1.5 eV": 0.31}, "shares_at_the_fermi_level_percent": {"Pt 5d": 81, "Ta 5d": 5, "the rest": 14}, "states_at_the_fermi_level_per_eV_per_atom_of_its_element": {"Ta 5d": 0.41, "Pt 5d": 0.79}}, "structure": {"cell": {"a": 3.944, "c": 11.799}, "sites": [["Mg", "2g", 0, 0, 0.338], ["Ta", "1a", 0, 0, 0], ["Pt", "1c", 0.5, 0.5, 0], ["Pt", "2e", 0, 0.5, 0.5], ["Pt", "2h", 0.5, 0.5, 0.333], ["Pt", "4i", 0, 0.5, 0.1642]], "relaxed_in": "r²SCAN", "starting_structure": "a calculated one from the Alexandria database"}, "ground_state": {"method": "r²SCAN", "program": "our DFT code", "energy_above_hull_meV_per_atom": 6, "magnetic_order": "none"}, "notes_on_the_results": {"notes": ["Within 1.5 eV of the Fermi level the density of states, per eV and atom and averaged over about 0.1 eV, is highest (1.10) at the lower end of that range. Within 1.5 eV of the Fermi level it is lowest (0.092) at +0.65 eV."]}, "run_times": {"this_property": ["Our DFT code, r²SCAN single point with density of states (12 atoms, 243 k-points, 1,734-point k-mesh for the density of states): 18 s on 16 vCPUs (AMD EPYC)."]}}